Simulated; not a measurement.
{"formula": "(H3O)LiSO4", "space_group": "Pna2_1", "property": "point defect", "of": {"defect": "F on O's site", "site": ["O", "4a", 0.0133, 0.2995, 0.4678]}, "method": {"name": "r²SCAN supercell at one k-point, searched from several starting structures in PBEsol, corrected for its size, and set against HSE06's band edges", "program": "VASP 6.6.1, with our DFT code for the band edges and the permittivity, and pydefect 0.10.1 for the correction"}, "notes": ["Only the nearest neighbours are listed, so longer bonds may be left out.", "The remaining notes are on the crystal's structure and ground state.", "The gap in r²SCAN is typically 20 to 30% too narrow, by our tests."], "caution": "Some of these results are doubtful; see the notes after them.", "values": {"stable_charges": null, "transition_levels": null, "formation_energy_with_fermi_level_at_valence_band_top_eV": null, "formation_energy_with_fermi_level_in_mid_gap_eV": null}, "structure": {"cell": {"a": 8.425, "b": 8.345, "c": 5.622}, "sites": [["Li", "4a", 0.1989, 0.0825, 0], ["H", "4a", 0.01, 0.1793, 0.4846], ["H", "4a", 0.0926, 0.6471, 0.923], ["H", "4a", 0.1003, 0.3388, 0.3594], ["S", "4a", 0.1891, 0.9361, 0.5024], ["O", "4a", 0.0133, 0.2995, 0.4678], ["O", "4a", 0.0221, 0.9887, 0.5301], ["O", "4a", 0.1984, 0.7753, 0.4032], ["O", "4a", 0.2319, 0.554, 0.8396], ["O", "4a", 0.2322, 0.4427, 0.2392]], "relaxed_in": "r²SCAN", "starting_structure": "a calculated one from the Materials Cloud three-dimensional crystals database, as copied in the data set Massive Atomic Diversity"}, "ground_state": {"method": "r²SCAN", "program": "our DFT code", "energy_above_hull_meV_per_atom": 10, "magnetic_order": "none"}, "notes_on_the_results": {"notes": ["Charges from +1 to −1 were calculated, in a supercell of 80 atoms whose images lie 10.1 Å apart. There, at one mean-value k-point, away from Γ, VASP relaxed twelve defect structures with PBEsol, and then, with r²SCAN, the best at each charge that the defect held. A relaxation stops, often at its first step in the second functional, once it is predicted to gain under 4 meV more in the first or 8 meV in the second, and that gain is counted. One that runs out of steps may have up to 50 meV left. The size correction (after Kumagai and Oba) uses a static permittivity of 5.0 to 6.6 by axis. Of three sites it is on the one that is lowest at a charge of +1, by 0.47 and 0.49 eV in PBEsol. Its other charges were started only there, and on another site its levels may differ. Of the five sites that O has, only three were calculated.", "The band edges are HSE06's, by our DFT code, 7.7 eV apart. Aligned by the mean electrostatic potential, HSE06's valence-band top lies 0.85 eV below r²SCAN's, and its conduction-band bottom 0.37 eV above r²SCAN's, whose gap is 6.46 eV with the supercell's settings. Unless it is said below, a deep level stays put while those edges move, so its depth changes by that edge's shift.", "The defect's levels aren't settled, since at a charge of −1 the whole cell rearranged.", "The study goes on without counting those runs of the defect, so none of the numbers below is settled. As the Fermi level rises through the gap, the defect's charge goes from +1 to −1. (+1/−1) lies 4.00 eV above the valence-band top and 3.70 eV below the conduction-band bottom. It takes more than one electron at once (negative U), and there the charge 0 lies 0.10 eV higher with its electron self-trapped (and its self-interaction taken out).", "At a charge of +1, it has 3 H at 1.30 to 1.46 Å, where O had 3 H at 1.01 Å, and lies 0.5 Å off the site. At a charge of −1, it has 1 H at 0.94 Å, where O had 3 H at 1.01 Å (of which 2 H are now 2.35 to 2.49 Å away), and lies 1.2 Å off the site, and 2 H atoms have moved 1.1 to 1.4 Å off their sites.", "Formation energy, not settled: 1.60 eV with the Fermi level in mid-gap (−2.25 eV at the valence-band top and −1.95 eV at the conduction-band bottom), under the conditions of growth that favour the defect most, with chemical potentials, counted from the elements at 0 K, of −2.78 eV for F and −1.78 eV for O, in equilibrium with H₂ gas at 1000 K and 1 bar, solid (H₅O₂)₂(SO₄) from the Materials Project, solid (H₃O)HSO₄ from the Materials Project, solid Li₂SO₄ from the Materials Project and solid LiHF₂ from the Materials Project. Where the energy is below zero, the defect would form until it had moved the Fermi level. These energies put the crystal 10 meV per atom above its competing phases of other formulas, which is within the functional's error, so it is taken as level with them, which narrows the chemical potentials' range or fixes them.", "At a charge of 0 the defect can capture a hole from the valence-band top, which frees 4.10 eV. Its luminescence isn't settled, since its levels aren't, so these numbers are only for information. The atoms then move, by 4.7 amu^½ Å in mass-weighted distance, and give 3.65 eV to phonons, so the emission peaks at 0.45 eV. Of that relaxation, 0.54 eV is the correction for the cell's size, mostly for the ions' polarisation beyond it. The motion and its forces are only those within the cell. By the forces that set off that motion, the phonons' mean energy is 79 meV, and so the Huang–Rhys factor is 46. That makes the band 1.26 eV wide at half its height in the cold, and 1.32 eV at 300 K. The two states' parabolas cross 0.01 eV up, which is the classical barrier to capture without light. Any error in HSE06's gap passes into these energies. This capture is at the level (+1/0), 4.10 eV above the valence-band top and 3.59 eV below the conduction-band bottom. That isn't among the levels above, since the state at a charge of 0 misses being stable by 0.10 eV where it comes nearest. In that state the electron traps itself. 34% of its orbital is on one O, with 28% on one S and 28% in all on two more O nearby. The first O's bond to H, of 1.08 Å, shortens by 0.11 Å, its bond to S, of 1.55 Å, lengthens by 0.48 Å, and its bond to Li, of 2.00 Å, shortens by 0.15 Å. The O moves 0.54 Å out of the plane of those three.", "At a charge of −1 at least one starting structure didn't settle, or rearranged the whole cell, and is left out.", "These further numbers aren't settled. Another state at a charge of −1 isn't counted, since the whole cell rearranged. If it is counted, then by r²SCAN's own states, at +1 and −1, without the trapped one, the uncounted state at a charge of −1 misses being stable by 0.12 eV."], "on_the_method": {"known_error": "Twenty donors' levels were 0.15 eV from measured ones on average, but the seven deeper than 0.1 eV were 0.4 off and the worst 1.4; formation energies were 0.5 eV off for Schottky and Frenkel pairs, nearly all in halides, and a like calculation of neutral oxygen vacancies was 0.8 eV off."}}, "run_times": {"this_property": ["Our DFT code, r²SCAN single point, 2 runs (40 atoms): 11 s (24 k-points) and 45 s (120 k-points) on 4 vCPUs (Intel Xeon 6975P-C).", "Our DFT code, HSE06 single point (40 atoms, 16 k-points): 60 s on 16 vCPUs (AMD EPYC).", "Our DFT code, r²SCAN single point with band energies (40 atoms, 54 k-points, bands at 4 k-points): 14 s on 16 vCPUs (AMD EPYC).", "Our DFT code, r²SCAN DFPT Γ-point phonons, permittivity and Born charges with their ground state (40 atoms, 24 k-points, further k-points of its own for the field's response): 3.0 min on 4 vCPUs (AMD EPYC 9R45).", "pydefect, finite-size charge corrections, 21 runs: 2 to 4 s each on 4 vCPUs, summing to 49 s.", "Its runs, timed or not, include those on the perfect crystal, and any on an element, but not those behind its hull of competing phases."]}}